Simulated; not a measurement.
{"formula": "NaYSiS4", "space_group": "P2_1", "property": "electric field gradients and quadrupole couplings", "method": {"name": "r²SCAN", "program": "dft", "known_error": "In our tests on 74 crystals, 83 quadrupole couplings of various elements lay typically 10% from the measured ones, and within 25% four times in five, though small ones can be far off."}, "notes": ["The gradients are for atoms at rest. Vzz is the tensor's principal value of largest size. A coupling is the size of eQVzz/h, for the isotope's tabulated quadrupole moment Q (Stone, IAEA, INDC(NDS)-0833, 2021). A site's number counts its element's sites in the structure's order.", "The remaining notes are on the crystal's structure and ground state.", "The gap in r²SCAN is typically 20 to 30% too narrow, by our tests."], "caution": "Some of these results are doubtful; see the notes after them.", "values": {"sites": {"Na": {"Vzz_1e21_V_per_m2": 0.23, "asymmetry": 0.25, "Vzz_axis": "towards a neighbouring S", "isotope": "23Na", "quadrupole_coupling_size_MHz": 0.588, "highest_NQR_line_MHz": 0.297}, "Y": {"Vzz_1e21_V_per_m2": -3.89, "asymmetry": 0.88}, "Si": {"Vzz_1e21_V_per_m2": -1.11, "asymmetry": 0.57}, "S1": {"Vzz_1e21_V_per_m2": 10.3, "asymmetry": 0.32, "isotope": "33S", "quadrupole_coupling_size_MHz": 17.3, "highest_NQR_line_MHz": 8.79}, "S2": {"Vzz_1e21_V_per_m2": 8.78, "asymmetry": 0.46, "isotope": "33S", "quadrupole_coupling_size_MHz": 14.7, "highest_NQR_line_MHz": 7.62}, "S3": {"Vzz_1e21_V_per_m2": 8.76, "asymmetry": 0.03, "isotope": "33S", "quadrupole_coupling_size_MHz": 14.7, "highest_NQR_line_MHz": 7.35}, "S4": {"Vzz_1e21_V_per_m2": 7.81, "asymmetry": 0.2, "isotope": "33S", "quadrupole_coupling_size_MHz": 13.1, "highest_NQR_line_MHz": 6.59}}}, "structure": {"cell": {"a": 6.387, "b": 6.608, "c": 7.822, "beta": 106.34}, "sites": [["Na", "2a", 0.2365, 0, 0.4375], ["Y", "2a", 0.2742, 0.9744, 0.9472], ["Si", "2a", 0.268, 0.4375, 0.1875], ["S", "2a", 0.0642, 0.4219, 0.3548], ["S", "2a", 0.0794, 0.3846, 0.9203], ["S", "2a", 0.466, 0.7023, 0.2225], ["S", "2a", 0.4882, 0.7085, 0.7579]], "relaxed_in": "r²SCAN", "starting_structure": "a guess, made by putting other elements into another crystal's structure, and relaxing or resizing it with learned potentials"}, "ground_state": {"method": "r²SCAN", "program": "dft", "energy_above_hull_meV_per_atom": 0, "magnetic_order": "none"}, "notes_on_the_results": {"notes": ["Where the asymmetry is near 1, Vzz's sign and axis say little."]}, "run_times": {"this_property": ["r²SCAN single point with electric field gradients (14 atoms, 120 k-points): 39 s on 4 vCPUs (Intel Xeon)."]}}